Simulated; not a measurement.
{"formula": "Ba2CaCu2ZnO6", "space_group": "P4/mmm", "property": "effective masses", "method": {"name": "r²SCAN without spin–orbit coupling or phonons, as the bare bands' conductivity masses, averaged over each edge's carriers at 300 K", "program": "The DFT code and BoltzTraP2 26.3.1", "known_error": "We have no test on magnets, whose masses depend strongly on the functional."}, "notes": ["A carrier's mass is the harmonic mean over directions.", "The distance to the next band is the least at one k-point, among the states within 0.1 eV of the edge.", "The moments are held in their order, which a real crystal may have lost at 300 K. Another order, even of nearly the same energy, can halve or double a heavy mass.", "Values are capped at 50 mₑ. A heavier mass is only rough, and the interpolation's noise can make it far too light.", "The remaining notes are on the crystal's structure and ground state.", "r²SCAN can choose the wrong magnetic order, or give one to a crystal that really has none."], "caution": "Some of these results are doubtful; see the notes after them.", "values": {"electron_mass_mₑ": 0.9, "electron_masses_by_direction_mₑ": {"in the ab plane": 0.61, "along c": "over 50"}, "electron_density_of_states_mass_mₑ": 2.3, "effective_density_of_conduction_states_at_300_K_per_cm3": 8.9e+19, "distance_to_the_next_conduction_band_of_its_spin_eV": 0.0, "hole_mass_mₑ": 0.48, "hole_masses_by_direction_mₑ": {"in the ab plane": 0.32, "along c": "over 50"}, "hole_density_of_states_mass_mₑ": 2.8, "effective_density_of_valence_states_at_300_K_per_cm3": 1.2e+20, "distance_to_the_next_valence_band_of_its_spin_eV": 0.0}, "structure": {"cell": {"a": 3.861, "c": 12.456}, "sites": [["Ba", "2g", 0, 0, 0.2785], ["Ca", "1a", 0, 0, 0], ["Cu", "2h", 0.5, 0.5, 0.1201], ["Zn", "1d", 0.5, 0.5, 0.5], ["O", "2h", 0.5, 0.5, 0.3599], ["O", "4i", 0, 0.5, 0.1251]], "relaxed_in": "r²SCAN", "starting_structure": "a calculated one from the Alexandria database"}, "ground_state": {"method": "r²SCAN", "program": "dft", "energy_above_hull_meV_per_atom": 59, "magnetic_order": "antiferromagnetic"}, "notes_on_the_results": {"notes": ["Electrons: 0.61 mₑ in the ab plane and 82 along c, with a harmonic mean of 0.90. Their density-of-states mass, with all bands and valleys, is 2.32 mₑ. Two bands of one spin meet at the edge, to within 5 meV.", "Holes: 0.32 mₑ in the ab plane and over 270 along c, with a harmonic mean of 0.48. Their density-of-states mass, with all bands and valleys, is 2.77 mₑ. Two bands of one spin meet at the edge, to within 5 meV.", "The gap of these bands, 0.30 eV, is well under HSE06's, 2.22, but HSE06 can overstate the gaps of such compounds, so either may be the nearer.", "The magnetic cell is twice as large as the crystal's primitive cell. That folds the bands, so the next band can be the same one, brought from another wavevector.", "The remaining notes are on the crystal's structure and ground state.", "Without a U, the gap in r²SCAN of a compound with moments on an open d shell can be several times too narrow."]}, "run_times": {"this_property": ["r²SCAN single point with band energies, 7 runs (24 atoms, 100 k-points, spin-polarised): from 15 s (bands at 2 k-points) to 69 s (bands at 320 k-points) on 16 vCPUs (AMD EPYC), summing to 5.3 min.", "BoltzTraP2, band interpolation and Boltzmann transport (24 atoms, 8 bands, 576 irreducible k-points): 9 s on 4 vCPUs (AMD EPYC).", "Together these used 85 vCPU-minutes."]}}